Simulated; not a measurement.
{"formula": "Ca4IrZn", "space_group": "C2/c", "property": "orbital make-up of the electronic states", "method": {"name": "r²SCAN, with Löwdin's projections of the states", "program": "our DFT code", "known_error": "In our tests on 61 crystals, our DFT code and VASP agreed within 0.05 eV on a centre and 1 point on a share nine times in ten, but another choice of orbitals often changes a share by 10 to 60% of itself, and typically moves a centre by 0.1 eV, or by 0.3 for an early metal's d and 0.7 for a metal's p."}, "notes": ["Our DFT code projects the states on free atoms' orbitals, made orthogonal by Löwdin's method, and our own script averages over energy, so counts and shares are approximate.", "A shell's centre is the mean energy of the middle 80% of its filled states, over all its element's atoms, and its marks are the means around their 10% and 90% points. Its count includes its share of the bonds, so a formally empty shell has one too.", "In our tests against measurement (in arXiv:1505.05245 and arXiv:2007.11150), r²SCAN put the d states of Zn and Cd 1.6 to 3.2 eV too high.", "Energies are from the Fermi level, and states are counted down to −12 eV, or −17 for Zn 3d. A shell may have gaps between its marks, so its centre is a mean and needn't be a level. Weight in a distant band can pull a mark far out, and the centre too.", "Densities of states are of both spins, and are converged to about 5%, except beside narrow peaks and in dips. Those at the Fermi level are averaged over about 0.1 eV, so beside a steep edge they take in its tail.", "The empty d shell of Ca is projected on for the shares, and not for the counts.", "The d shell of Ca is wide enough to take in part of the neighbours' states, so its weight at the Fermi level can be too high.", "These states are calculated without spin–orbit coupling, which would split Ir 5d."], "caution": "Some of these results are doubtful; see the notes after them.", "values": {"filled_shells": {"Ir 5d": {"electrons_per_atom": 8.8, "centre_eV": -2.09, "lower_mark_eV": -2.7, "upper_mark_eV": -1.1}, "Zn 3d": {"electrons_per_atom": 10.0, "centre_eV": -7.26, "lower_mark_eV": -7.3, "upper_mark_eV": -7.2}}, "states_at_the_fermi_level_per_eV_per_atom": 0.55, "mean_states_per_eV_per_atom_in_ranges_from_the_fermi_level": {"−1.5 to 0 eV": 0.64, "−0.3 to 0 eV": 0.55, "0 to 0.3 eV": 0.53, "0 to 1.5 eV": 0.81}, "shares_at_the_fermi_level_percent": {"Ca 3d": 50, "Ir 5d": 6, "the rest": 44}, "states_at_the_fermi_level_per_eV_per_atom_of_its_element": {"Ca 3d": 0.41, "Ir 5d": 0.18, "Zn 3d": 0.004}}, "structure": {"cell": {"a": 9.219, "b": 13.574, "c": 6.361, "beta": 119.42}, "sites": [["Ca", "8f", 0.1146, 0.1693, 0.0819], ["Ca", "8f", 0.2133, 0.4354, 0.2986], ["Ir", "4e", 0, 0.0007, 0.25], ["Zn", "4e", 0, 0.6353, 0.25]], "relaxed_in": "r²SCAN", "starting_structure": "a calculated one from the Alexandria database"}, "ground_state": {"method": "r²SCAN", "program": "our DFT code", "energy_above_hull_meV_per_atom": 24, "magnetic_order": "none"}, "notes_on_the_results": {"notes": ["Within 1.5 eV of the Fermi level the density of states, per eV and atom and averaged over about 0.1 eV, is highest (1.15) at −1.10 eV. It stays above half of that from −1.48 to −0.93 eV. Within 1.5 eV of the Fermi level it is lowest (0.47) at −0.60 eV.", "The rest of the states lies in shells that aren't named, such as most elements' outer s, or in no orbital, as between the atoms. At the Fermi level it is so large that the named shells are a poor description. Most metals' empty p shells aren't projected on, so their neighbours' counts and shares take in part of that weight."]}, "run_times": {"this_property": ["Our DFT code, r²SCAN single point with density of states, 2 runs (12 atoms, 175 k-points, 1,200-point k-mesh for the density of states): 38 to 66 s each on 16 vCPUs (AMD EPYC).", "Of these, the runs added for the analysis of the shells (methods run: r²SCAN) used 18 vCPU-minutes.", "Of these, the runs added for the analysis of the Fermi level (methods run: r²SCAN) used 10 vCPU-minutes.", "A calculation may also rest on runs that weren't added for it."]}}